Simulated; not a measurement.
{"formula": "Sr2TiRuO6", "space_group": "P4/mmm", "property": "Bader charges", "method": {"name": "r²SCAN, with Bader's analysis of the density", "program": "our DFT code", "known_error": "In our tests on over 100 crystals, our DFT code's and VASP's mean charges of an element differed by 0.01 e in the median, and by about 0.3 e at most, in perchlorates, where our DFT code's match a calculation with all the electrons."}, "notes": ["Sites are numbered by element in the order of the structure's list, and are given only where an element's atoms differ by 0.05 e or more.", "A Bader charge is not an oxidation state: in a salt it's usually smaller, and in an alloy it also counts how the atoms share the space.", "Our own script averages the atoms' charges, and gives any maximum of the density on a bond between two like atoms of a non-metal or metalloid to those atoms.", "Electrons between the atoms, as in an electride, count as an atom's unless the density has a maximum there.", "The remaining notes are on the crystal's structure and ground state.", "Without a U, r²SCAN can turn an insulating oxide or halide with moments into a metal.", "r²SCAN can give a metal moments that are too large, or that the real one lacks, and can choose the wrong order."], "caution": "The crystal's structure or ground state is in some doubt; see the notes after the results.", "structure": {"cell": {"a": 3.915, "c": 7.854}, "sites": [["Sr", "2g", 0, 0, 0.2465], ["Ti", "1c", 0.5, 0.5, 0], ["Ru", "1d", 0.5, 0.5, 0.5], ["O", "2e", 0, 0.5, 0.5], ["O", "2f", 0, 0.5, 0], ["O", "2h", 0.5, 0.5, 0.2465]], "relaxed_in": "r²SCAN", "starting_structure": "a calculated one from the Materials Project"}, "values": {"mean_charges_e": {"Sr": 1.64, "Ti": 2.32, "Ru": 1.88, "O": -1.25}, "charges_of_unlike_sites_e": {"O1": -1.15, "O2": -1.33, "O3": -1.25}, "mean_basin_volumes_Å3": {"Sr": 15.6, "Ti": 6.7, "Ru": 10.1, "O": 12.1}}, "ground_state": {"method": "r²SCAN", "program": "our DFT code", "energy_above_hull_meV_per_atom": 15, "magnetic_order": "ferromagnetic", "kind_of_order_is_decided_in_this_method": false}, "notes_on_the_results": {"notes": ["The remaining notes are on the crystal's structure and ground state.", "The crystal lies 15 meV per atom above another structure of this formula, one from OQMD in space group Fm-3m.", "The magnetic order is undecided, since the lowest states are too close to rank with confidence.", "The Ru ions lie on a symmetry axis and, by a rough count from the net moment, may have their d level partly filled, and no run started from a Jahn–Teller distortion that alternates from ion to ion. So r²SCAN could have missed a gap that needs such a distortion, or an order of the orbitals or charges.", "The ground state leaves out spin–orbit coupling, which is strong on Ru, and can change or remove the moments, and with them the order and any gap."]}, "run_times": {"this_property": ["Our DFT code, r²SCAN single point with Bader charges (10 atoms, 1,024 k-points, spin-polarised): 28 s on 16 vCPUs (Intel Xeon)."]}}